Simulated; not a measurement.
{"formula": "SiC", "space_group": "F-43m", "property": "a dopant's or impurity's charge states, levels and formation energy", "of": {"defect": "interstitial Mn"}, "series": ["Guests between the atoms in SiC (F-43m)", "Mn between the atoms in different crystals"], "results": {"r²SCAN": {"method": {"name": "r²SCAN supercell at one k-point, searched from several starting structures in PBEsol, corrected for its size, and set against HSE06's band edges, with the energies of the states that are stable or nearly so from a larger supercell of 144 atoms", "program": "VASP 6.6.1 for the supercells and the alignment of the band edges, and our DFT code for the host's permittivities, gap in HSE06 and competing phases, with our own scripts for the search, the relaxations and the size correction", "known_error": "As it's run here, against 10 measured levels of interstitials (all in Si or Ge), this method was 0.08 eV off on average, or 7% of the gap (18% at worst), where guessing mid-gap is 27% off. Any that it didn't find in the gap (2) count as at its edge. That passed our mark. The tests of the method as it's run here weren't blind: the calculation, and our rules for which values count, were refined after results on those cases had been seen, though nothing was fitted to them. Formation energies were checked only for 8 interstitial 3d metals in Si, and were 0.43 eV (16%) from measured ones on average, and mostly too low.", "formation_energies": "They are VASP's, all lowered by 0.05 eV, which is our DFT code's difference from it on single points at a charge of +2, each with its own elements. That is because VASP's PAW files here are lighter."}, "values": {"host_band_gap_in_HSE06_eV": 2.23, "stable_charges": [2, 1, 0], "transition_levels": [{"charges": "+2/+1", "above_valence_band_eV": 1.35, "below_conduction_band_eV": 0.88}, {"charges": "+1/0", "rests_on": "a hydrogen-like model with r²SCAN's band mass", "above_valence_band_eV": 2.19, "below_conduction_band_eV": 0.04, "kind": "shallow donor"}], "formation_energy_with_fermi_level_at_valence_band_top_eV": {"+4": 3.49, "+3": 2.73, "+2": 2.52, "+1": 3.87, "0": 6.05}, "formation_energy_with_fermi_level_in_mid_gap_eV": 4.75, "growth_for_these_energies": {"favours_the_defect": "most", "chemical_potentials_from_elements_at_0_K_eV": {"Mn": -0.39}, "in_equilibrium_with": ["elemental C", "solid Mn₅Si₃ from the Materials Project"]}, "unpaired_electrons": {"+2": 5, "+1": 0}}, "bader_charges": {"method": "Bader's partition of r²SCAN's density in our DFT code, on VASP's structures and spins, in units of e. They are usually much smaller than formal charges.", "by_the_cell's_charge": {"+2": {"guest": 0.87, "nearest_neighbours": [{"element": "Si", "count": 6, "mean_charge": 2.81, "in_the_perfect_crystal": 2.89}, {"element": "C", "count": 4, "mean_charge": -2.68, "in_the_perfect_crystal": -2.89}]}, "+1": {"guest": 0.02, "nearest_neighbours": [{"element": "Si", "count": 4, "mean_charge": 2.82, "in_the_perfect_crystal": 2.89}, {"element": "C", "count": 6, "mean_charge": -2.72, "in_the_perfect_crystal": -2.89}]}}}, "second_code": {"method": "Our DFT code repeated the stable states in r²SCAN as single points on VASP's structures and spins, with its own PAW files and its own energies of the elements. It then searched each for a lower electronic state, with the spin free and the atoms held. The structures, the band edges, any change in a larger supercell and any hydrogen-like estimate are taken from the first calculation, so those aren't checked.", "levels_above_valence_band": {"(+2/+1)": {"VASP_eV": 1.35, "dft_eV": 1.33, "difference_as_percent_of_the_gap": -0.9}}, "formation_energy_from_the_elements_in_mid_gap": {"VASP_eV": 4.41, "dft_eV": 4.36, "difference_as_percent": -1.1}, "search_by_charge": {"+2": "It found no state more than 0.05 eV lower.", "+1": "It found no state more than 0.05 eV lower."}}}, "HSE06": {"method": {"name": "HSE06 supercell at one k-point, with the atoms relaxed from where r²SCAN left them after a search in PBEsol, and corrected for its size, with r²SCAN's changes of energy in a larger supercell of 144 atoms", "program": "Our DFT code, after the semilocal runs in VASP 6.6.1, with our own scripts for the search, the relaxations and the size correction", "known_error": "As it's run here, against 9 measured levels of interstitials (all in Si or Ge), this method was 0.13 eV off on average, or 12% of the gap (28% at worst), where guessing mid-gap is 26% off. Any that it didn't find in the gap (2) count as at its edge. That missed our pass mark, since it lacked over a fifth of the levels. It gave no value for 1 more. The tests of the method as it's run here weren't blind: the calculation, and our rules for which values count, were refined after results on those cases had been seen, though nothing was fitted to them."}, "values": {"host_band_gap_eV": 2.23, "stable_charges": [2, 1, 0], "transition_levels": [{"charges": "+2/+1", "above_valence_band_eV": 1.43, "below_conduction_band_eV": 0.8}, {"charges": "+1/0", "above_valence_band_eV": 2.12, "below_conduction_band_eV": 0.11}]}}, "DD-RSH-CAM": {"method": {"name": "DD-RSH-CAM supercell at one k-point, with the atoms relaxed from where r²SCAN left them after a search in PBEsol, and corrected for its size, with r²SCAN's changes of energy in a larger supercell of 144 atoms", "program": "Our DFT code, after the semilocal runs in VASP 6.6.1, with our own scripts for the search, the relaxations and the size correction", "known_error": "As it's run here, against 9 measured levels of interstitials (all in Si or Ge), this method was 0.23 eV off on average, or 20% of the gap (54% at worst), and mostly too high, where guessing mid-gap is 26% off. Any that it didn't find in the gap (2) count as at its edge. That missed our pass mark, since it lacked over a fifth of the levels. It gave no value for 1 more. The tests of the method as it's run here weren't blind: the calculation, and our rules for which values count, were refined after results on those cases had been seen, though nothing was fitted to them."}, "values": {"stable_charges": null, "transition_levels": null}}}, "formation_energy_from_the_elements_in_mid_gap": {"about": "The guest comes from its element at 0 K, and any atom that it replaces returns to its own, so no compound limits their chemical potentials. The Fermi level is in the middle of HSE06's gap, and each method has its own lowest charge there. The elements have r²SCAN's structures and magnetic orders in each method, but for weak moments and moves worth under 0.05 eV, and any change that r²SCAN found in a larger supercell is added in each. Unless it's noted otherwise, the r²SCAN and rev-vdW-DF2 values are VASP's, shifted by our DFT code's difference from it on single points in r²SCAN. The HSE06 value comes from the same code and supercells as its levels, with no dispersion forces. The rev-vdW-DF2 value comes from single points in VASP on r²SCAN's structures and spins, at each charge within 0.5 eV of the lowest in r²SCAN. HSE06's and rev-vdW-DF2's formation energies haven't been checked against measurements. The charge in mid-gap is +2 in r²SCAN, +2 in HSE06, +1 in rev-vdW-DF2. HSE06's value rests on elemental Mn, and a hybrid is poorly suited to a magnetic metal.", "r²SCAN": {"program": "VASP, shifted towards our DFT code", "charge": 2, "energy_eV": 4.36}, "HSE06": {"program": "our DFT code", "charge": 2, "energy_eV": 4.34, "by_charge_with_fermi_level_at_valence_band_top_eV": {"+2": 2.11, "+1": 3.54, "0": 5.66}}, "rev-vdW-DF2": {"program": "VASP, shifted towards our DFT code", "charge": 1, "energy_eV": 4.37}, "agreement": {"on_the_sign": "they agree", "spread_eV": 0.03, "spread_as_percent_of_the_mean_size": 1}}, "explaining_quantities": {"about": "These are for the first supercell, and the charges that came out stable, except those whose energy is only an estimate. Each functional relaxes from the last one's structure, and stops once it's predicted to gain under 8 meV more (16 in r²SCAN, after its first step), so distances may be a few hundredths of an Å off its own minimum, or still the last one's. One k-point can split bonds that should be equal, by as much as 6% for a soft centre in a narrow gap, and so a splitting of that size doesn't show a real distortion. A guest's move off its site may be false too. Orbitals are Kohn–Sham ones at the supercell's one k-point, which misses the band edges, and count from that functional's own valence-band top with no correction for the cell's charge, so they aren't transition levels. The nearest atoms needn't all be bonded.", "host_band_edges_on_r²SCAN's_structure_with_the_mean_potentials_aligned": {"r²SCAN": {"valence_band_top_eV": 0.0, "conduction_band_bottom_eV": 1.72}}, "host_static_permittivity_in_r²SCAN_principal_values": [9.9, 9.9, 9.9], "r²SCAN": {"moments_and_shares": "within VASP's atomic spheres", "by_charge": {"+2": {"nearest_atoms_Å": {"C": [1.96, 1.96, 1.96, 1.96], "Si": [2.34, 2.34, 2.34, 2.34, 2.34, 2.34]}, "largest_move_of_a_host_atom_Å": 0.16, "the_cell's_moment_μB": 5, "moment_on_the_guest_μB": 3.23, "highest_filled_orbital": {"eV": 0.09, "percent_on_the_guest": 32}, "lowest_empty_orbital": {"eV": 1.57, "percent_on_the_guest": 54}}, "+1": {"nearest_atoms_Å": {"Si": [2.06, 2.06, 2.06, 2.06], "C": [2.19, 2.19, 2.19, 2.19, 2.19, 2.19]}, "largest_move_of_a_host_atom_Å": 0.18, "the_cell's_moment_μB": 0, "highest_filled_orbital": {"eV": 0.34, "percent_on_the_guest": 75}, "lowest_empty_orbital": {"eV": 2.25, "percent_on_the_guest": 17}}}}}, "structure": {"host": {"relaxed_in": "r²SCAN", "relaxed_by": "our DFT code", "cell": {"a": 4.357}, "sites": [["Si", "4a", 0, 0, 0], ["C", "4c", 0.25, 0.25, 0.25]], "starting_structure": "a measured one from the Crystallography Open Database"}, "defect_in_r²SCAN": {"supercell_vectors_Å": [[0.0, -4.357, 8.713], [8.713, 0.0, 4.357], [-4.357, 8.713, 0.0]], "the_16_nearest_atoms_from_the_guest_by_charge_Å": {"+2": [["C", -1.13, -1.13, -1.13], ["C", 1.13, -1.13, 1.13], ["C", -1.13, 1.14, 1.13], ["C", 1.13, 1.13, -1.13], ["Si", -0.01, -2.34, 0.0], ["Si", 0.0, 0.0, -2.34], ["Si", 2.34, 0.0, -0.01], ["Si", -2.34, 0.01, 0.0], ["Si", 0.0, 0.01, 2.34], ["Si", 0.0, 2.34, 0.0], ["C", 1.1, -3.29, -1.11], ["C", -1.11, -1.1, 3.29], ["C", 3.29, 1.11, 1.1], ["C", -3.3, -1.1, 1.11], ["C", 1.1, -1.11, -3.3], ["C", -1.11, 1.1, -3.29]], "+1": [["Si", 1.19, 1.19, 1.19], ["Si", -1.19, -1.19, 1.19], ["Si", 1.19, -1.19, -1.19], ["Si", -1.19, 1.19, -1.19], ["C", 0.0, 2.19, 0.0], ["C", 0.0, 0.0, 2.19], ["C", 2.19, 0.0, 0.0], ["C", 0.0, -2.19, 0.0], ["C", 0.0, -0.01, -2.19], ["C", -2.19, 0.0, 0.0], ["Si", 3.26, 1.09, -1.1], ["Si", -1.09, 1.1, 3.26], ["Si", -1.1, -3.26, -1.09], ["Si", -1.09, 3.27, 1.1], ["Si", 1.1, 3.26, -1.1], ["Si", -3.27, 1.1, 1.1]]}}}, "notes": {"on all the methods": ["Charges from +5 to −1 were calculated, in a supercell of 72 atoms whose images lie 9.7 Å apart. There, at one mean-value k-point, away from Γ, VASP relaxed 97 defect structures with PBEsol, and then, with r²SCAN, the best at each charge that the defect held. A relaxation stops, often at its first step in the second functional, once it is predicted to gain under 4 meV more in the first or 8 meV in the second (16 after its first step), and that gain is counted. One that runs out of steps may have up to 50 meV left. The size correction (after Kumagai and Oba) uses a static permittivity of 9.9. Of the structures in PBEsol, 48 began from random places, at charges of +3, +2, +1 and 0, and three of these came to no usable end. Where PBEsol left other forms near the best there, the lowest few were relaxed in r²SCAN too. Last, six in PBEsol began from the best structure of a nearby charge. That stage found no clearly lower state that is counted. Afterwards the best structure was relaxed again in r²SCAN with another net moment: 2 μB at −1. Such starting structures were picked by the spins that a hybrid or a second code had found in a first pass, by close d orbitals, or by the next charge's new spin. That gave a lower state, in the first supercell by 0.51 eV at −1 (from 0 to 2 μB).", "Only its likeliest places and some random ones were calculated, so a lower one may have been missed.", "A guest that takes a host atom's site, and leaves that atom between the others, can count as this defect too, but the search often misses such forms. The values aren't compared with those of the two as separate defects, which may cost less.", "Every value leaves out spin–orbit coupling, which in r²SCAN hardly changes the host's gap.", "The host was relaxed with its symmetry kept. On a coarser k-mesh that both codes took, VASP's gap with the supercell's PAW files differs from our DFT code's in HSE06 by +0.004 eV (+0.2%), and in DD-RSH-CAM by +0.025 eV (+1.0%).", "DD-RSH-CAM's share of exact exchange comes from the electronic permittivity in r²SCAN, and wasn't made self-consistent. Fitted to the screening in the random-phase approximation on r²SCAN's bands, its inverse range is 1.45 Å⁻¹.", "The search can still miss a lower structure. In 91 settled defects of a random sample, twelve further random starting structures at each charge that they held lowered the least energy at some Fermi level by over 0.1 eV in 11, in r²SCAN's first supercell. The median of those falls was 0.4 eV (17% of the gap), and the largest 1.9 eV. Counting unstable charges too, 27 of 424 states fell by over 0.1 eV. This record's values include no such further random structures.", "To scale any error here, 0.1 eV is 4.5% of this crystal's gap in HSE06. The tests and other runs of ours that the methods' notes cite mostly used earlier builds of the programs."], "on r²SCAN": ["Aligned by the mean electrostatic potential, HSE06's valence-band top lies 0.49 eV below r²SCAN's, and its conduction-band bottom 0.01 eV above r²SCAN's, whose gap is 1.72 eV with the supercell's settings. Unless it is said below, a deep level stays put while those edges move, so its depth changes by that edge's shift.", "With r²SCAN, VASP also relaxed the states that are stable or nearly so in a larger supercell, of 144 atoms whose images lie 12.7 Å apart, and corrected them likewise. That changed their energies by −0.09 eV at +3, −0.09 eV at +2, −0.03 eV at +1 and +0.07 eV at −1. The results include those changes, while the structures are the first cell's. Any other charge takes the change of the nearest one that was repeated. Counting from the valence-band top, the first cell alone gave (+2/+1) at 1.29 eV; (+1/0) shallow, about 0.041 eV from the conduction-band bottom by a hydrogen-like model.", "The level (+1/0) is shallow: no deeper state of its electron was found by a search that began in PBEsol, and a hydrogen-like model with a calculated band mass of 0.29 free-electron masses binds it by roughly 0.041 eV.", "At a charge of +1, it has 4 Si at 2.06 Å and 6 C at 2.19 Å.", "From its element at 0 K, whatever else that would form, it costs 0.39 eV less.", "Where Mn has a partly filled d or f shell, its levels are less sure, since r²SCAN misplaces such a shell.", "With the Fermi level at the valence-band top, the formation energy is 4.67 eV at a charge of +5 and 8.52 eV at −1. By these runs those charges are never stable, and in a larger cell the defect may not keep them.", "The size correction reaches 4.1 eV in the first supercell, so the energy at a charge of +4 and +3 is less sure.", "The chemical potentials rest on energies at 0 K in r²SCAN, by our DFT code, of the elements, the host and any competing phases, each relaxed within its symmetry and searched for lower magnetic states in small cells. Those phases were picked from lists of known and predicted crystals by earlier calculations and learned potentials' estimates, so one may have been missed. Unmeasured cells that seem to be only the host with a little of the guest weren't counted.", "Only the nearest neighbours are listed, so longer bonds may be left out."], "on HSE06": ["Our DFT code then relaxed the perfect cell and eight of the defect's structures in HSE06, on the same lattice. The perfect cell's atoms hardly moved. The valence-band top is the perfect cell's highest level, moved by HSE06's step from its k-point to the true top, and the gap of 2.2 eV is HSE06's by our DFT code.", "At each structure's end our DFT code searched for a lower electronic state, with the net spin free. The atoms were held in that search, so it can miss a state that is lower only once they have moved. At a charge of 0 the state that counts is that search's, with three unpaired electrons, and lies 0.66 eV below the state with one unpaired electron from which the search began, which is part of its gain on relaxing.", "With r²SCAN, VASP also relaxed the states that are stable or nearly so in a larger supercell, of 144 atoms whose images lie 12.7 Å apart, and corrected them likewise. That changed their energies by −0.09 eV at +3, −0.09 eV at +2, −0.03 eV at +1 and +0.07 eV at −1. HSE06 wasn't run in that cell, and its energies at those charges are given the same changes. Any other charge takes the change of the nearest one that was repeated.", "As the Fermi level rises through the gap, the defect's charge goes from +2 to +1, then 0. (+2/+1) lies 1.43 eV above the valence-band top and 0.80 eV below the conduction-band bottom. (+1/0) lies 2.12 eV above the valence-band top and 0.11 eV below the conduction-band bottom. No negative state was found to be stable in the gap (though the crossing (0/−1) lies only 0.47 eV inside the conduction band).", "Counting from the valence-band top, the study from r²SCAN's energies, in the same gap, has (+2/+1) at 1.35 eV; (+1/0) shallow, about 0.041 eV from the conduction-band bottom by a hydrogen-like model.", "The defect's own relaxation in HSE06 gained 0.04 eV at +5, 0.01 eV at +4, 0.01 eV at +3, 0.00 eV at +2, 0.02 eV at +1, 0.67 eV at 0 and 0.02 eV at −1.", "Where Mn has a partly filled d or f shell, its levels are less sure, since its starting structures and spins come from semilocal functionals, and a hybrid too can misplace such a shell.", "Only the nearest neighbours are listed, so longer bonds may be left out."], "on DD-RSH-CAM": ["Our DFT code then relaxed the perfect cell and eight of the defect's structures in DD-RSH-CAM, on the same lattice. The perfect cell's atoms hardly moved. The valence-band top is the perfect cell's highest level, moved by DD-RSH-CAM's step from its k-point to the true top, and the gap of 2.4 eV is DD-RSH-CAM's by our DFT code. DD-RSH-CAM's share of exact exchange falls from 100% at short range to 15% at long range, which is the inverse of the crystal's electronic permittivity, and is half way between at 0.3 Å.", "At each structure's end our DFT code searched for a lower electronic state, with the net spin free. The atoms were held in that search, so it can miss a state that is lower only once they have moved. At a charge of 0 the state that counts is that search's, with three unpaired electrons, and lies 1.45 eV below the state with one unpaired electron from which the search began, which is part of its gain on relaxing.", "With r²SCAN, VASP also relaxed the states that are stable or nearly so in a larger supercell, of 144 atoms whose images lie 12.7 Å apart, and corrected them likewise. That changed their energies by −0.09 eV at +3, −0.09 eV at +2, −0.03 eV at +1 and +0.07 eV at −1. DD-RSH-CAM wasn't run in that cell, and its energies at those charges are given the same changes. Any other charge takes the change of the nearest one that was repeated.", "Its levels in DD-RSH-CAM aren't settled, since at a charge of 0 a carrier has a wide orbital, which in so small a cell gains up to 0.3 eV too much by exchange with itself.", "Counting from the valence-band top, the study from r²SCAN's energies, in HSE06's gap of 2.2 eV, has (+2/+1) at 1.35 eV; (+1/0) shallow, about 0.041 eV from the conduction-band bottom by a hydrogen-like model. That puts (+2/+1) 0.88 eV below HSE06's conduction-band bottom.", "These further numbers aren't settled. By DD-RSH-CAM's own states, at +5, +4, +3, +2, +1, 0 and −1, (+2/0) lies 0.31 eV below the conduction-band bottom. The energy of so spread an electron depends on the cell. At its one k-point, the perfect crystal's lowest empty level lies 0.74 eV above the conduction-band bottom, and the electron gains up to 0.31 eV by exchange with itself."]}, "run_times": ["HSE06 single point, with a search for lower states, in our DFT code (72 atoms): 85 s on 8 vCPUs (AMD EPYC).", "HSE06 relaxation, with a search for lower states, in our DFT code, 4 runs (72 to 73 atoms): 34 to 748 s each on 8 vCPUs (AMD EPYC, Intel Xeon).", "HSE06 band edges of the host in our DFT code (2 atoms): 5 s on 16 vCPUs (AMD EPYC).", "HSE06 relaxation, with a search for lower states, in our DFT code, 5 runs (73 atoms): 18 to 26 s each on one H200.", "DD-RSH-CAM single point, with a search for lower states, in our DFT code (72 atoms): 107 s on 8 vCPUs (AMD EPYC).", "DD-RSH-CAM relaxation, with a search for lower states, in our DFT code, 4 runs (72 to 73 atoms): 48 to 6,074 s each on 8 vCPUs (AMD EPYC, Intel Xeon).", "DD-RSH-CAM band edges of the host in our DFT code (2 atoms): 7 s on 16 vCPUs (AMD EPYC).", "DD-RSH-CAM relaxation, with a search for lower states, in our DFT code, 5 runs (73 atoms): 22 to 42 s each on one H200.", "HSE06 single point of a reference in our DFT code (29 atoms): 1,028 s on 8 vCPUs (Intel Xeon).", "r²SCAN single point, with a search for lower states, in our DFT code, 3 runs (72 to 73 atoms): 32 to 46 s each on 8 vCPUs (AMD EPYC).", "r²SCAN single point of a reference in our DFT code (29 atoms): 75 s on 8 vCPUs (AMD EPYC)."]}